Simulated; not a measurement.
{"title": "Diffusion of Bi through Ti, by vacancies", "series": ["Bi in elemental metals, on the host's site", "Guests in Ti, on the host's site"], "method": "Plane-wave PAW DFT in our DFT code, in a neutral periodic cell of the ideal crystal, of fixed size, at 0 K, with no zero-point energy or spin–orbit coupling. The learned potential PET-OMat-S 1.0 proposed starting structures, and gives none of the values. r²SCAN relaxed them with quicker settings: a 2×2×2 k-mesh, a smearing of 0.2 eV, coarser grids, larger cores for a host's late metals, and plane waves that fade out around 390 eV. r²SCAN's energies are single points at those structures, on a 6×6×5 mesh (interpolated from a coarser one) with that cutoff at 390 eV and a search for lower electronic and magnetic states, and are extrapolated from a smearing of 0.1 eV to none. PBEsol, RPBE and optB86b-vdW gave single points on the coarse mesh, with spin only where r²SCAN has moments and with those structures stretched to each one's own lattice, and take r²SCAN's correction for the mesh.", "search": "The potential found 7 forms and tried 34 paths between them. r²SCAN then made 8 relaxations, screened the saddles that could matter by single points, and made 11 climbing-image elastic bands, from bent starts. No saddle's vibrations were calculated. The search allows one vacancy, within 5.2 Å of the guest, and at most one host atom on a wrong site, so it leaves out clusters of vacancies. This is diffusion through the perfect lattice, while in a real film grain boundaries are often much faster.", "definitions": "The migration barrier is the highest saddle of the lowest path found on which the guest can travel without end, over the defect's lowest form. The pair has to travel as a whole, so the vacancy must also get round the guest, or leave it and come back. A binding energy is positive where the two attract. The activation energies are the highest saddle over the lone guest on its site, with and without the cost of making the vacancy, and hold at low temperature while few guests are paired. But where a vacancy costs less than the binding energy, most guests on these sites are paired in equilibrium, so the one with equilibrium vacancies counts from the pair, and equals the migration barrier. Clusters aren't allowed for. A guest that prefers another sort of site has to pay that difference too. A removed host atom joins the host. A relaxation volume is by how much the defect would swell the crystal at a fixed shape (which the bulk modulus also assumes), and directions are on the conventional cell's three axes.", "known_errors": "Against measurements, the main method's activation energies were 7% off on average (0.23 eV, and at worst 32% too low, for Pt in Pt) for self-diffusion in 9 metals, and 6% off on average (0.22 eV, and at worst 17% too high, for Al in Zr) for 14 solutes in Ni, W, Ti and Zr. Differences between guests in one host were off by 0.28 eV, which is 74% of their mean size, and 10 of the 11 over 0.3 eV had the right sign. That misses our mark for the differences. The barrier wasn't checked apart from the other terms. In tests, a final mesh 1.6 times as dense moved 9 barriers by 0.01 eV on average (0.4% of their size, and 0.03 eV at most), and 21 vacancies' formation energies by 0.03 eV on average (1.4% of their size, and 0.13 eV at most). Cells of twice the size moved 14 barriers by 0.09 eV on average (3.0% of their size, and 0.39 eV at most), and 12 vacancies' formation energies by 0.07 eV on average (2.3% of their size, and 0.29 eV at most). VASP in our DFT code's place moved 7 barriers by 0.01 eV on average (0.3% of their size, and 0.02 eV at most), and 4 vacancies' formation energies by 0.01 eV on average (0.3% of their size, and 0.02 eV at most). The search can miss a lower path or form. Of 53 routes that a test searched again, twice as hard and with other potentials, 4 ended with a saddle or a resting form over 0.1 eV lower, and 2 with one that much higher, by up to 23% of the barrier. Binding energies are less sure in proportion. The denser mesh moved 7 of them by 0.03 eV on average (9% of their size, and 0.06 eV at most), and the larger cells moved 10 by 0.04 eV (10%, and 0.14 eV at most).", "host": {"name": "Ti", "structure": "hexagonal close-packed", "space_group": "P6_3/mmc (194)", "r²SCAN lattice constants, Å": [2.936, 2.936, 4.639], "r²SCAN bulk modulus, GPa": 117, "supercell": "96 sites, at least 11.74 Å from their images"}, "values": {"migration barrier, eV": {"r²SCAN": 0.66, "PBEsol": 0.6, "RPBE": 0.66, "optB86b-vdW": 0.6}, "vacancy's formation energy, eV": {"r²SCAN": 2.34, "PBEsol": 2.22, "RPBE": 2.08, "optB86b-vdW": 2.18}, "activation energy with equilibrium vacancies, eV": {"r²SCAN": 2.57, "PBEsol": 2.45, "RPBE": 2.37, "optB86b-vdW": 2.4}, "binding energy of the lowest pair, eV": {"r²SCAN": 0.43, "PBEsol": 0.37, "RPBE": 0.38, "optB86b-vdW": 0.38}, "activation energy at a fixed concentration of vacancies, eV": {"r²SCAN": 0.23, "PBEsol": 0.24, "RPBE": 0.28, "optB86b-vdW": 0.22}, "r²SCAN binding energy of a pair 5.09 Å apart, partly with the quicker settings, eV": 0.01, "the path's highest hop that moves the guest": {"in which": "the guest moves 2.6 Å", "its top over the lowest pair, eV": {"r²SCAN": 0.44, "PBEsol": 0.38, "RPBE": 0.36, "optB86b-vdW": 0.35}}, "directions": "That barrier is for travel within the (0 0 1) plane or any equivalent. A vacancy that goes further than 5.2 Å from the guest wasn't tried, and might open more directions at that barrier.", "migration barrier in all three dimensions (an upper bound), eV": {"r²SCAN": 0.78, "PBEsol": 0.69, "RPBE": 0.73, "optB86b-vdW": 0.7}, "agreement": "r²SCAN, PBEsol, RPBE and optB86b-vdW put the migration barrier from 0.60 to 0.66 eV, a spread of 9% of r²SCAN's value."}, "rates": {"about": "Each is log₁₀ of a rate in s⁻¹, as ν exp(−E/kT) with that functional's energy. ν is 2.9 THz, the frequency in a sine-shaped well of the limiting hop's r²SCAN height, length and mass. That leaves out the entropy and the number of equivalent hops, which can add two or more decades, and an error of 0.1 eV is 0.75 decades at 400 °C.", "one pair's passages over the highest saddle": {"100 °C": {"r²SCAN": 3.6, "PBEsol": 4.3, "RPBE": 3.5, "optB86b-vdW": 4.3}, "400 °C": {"r²SCAN": 7.6, "PBEsol": 7.9, "RPBE": 7.5, "optB86b-vdW": 7.9}, "800 °C": {"r²SCAN": 9.4, "PBEsol": 9.6, "RPBE": 9.4, "optB86b-vdW": 9.6}}, "one guest atom's, with equilibrium vacancies": {"100 °C": {"r²SCAN": -22.2, "PBEsol": -20.6, "RPBE": -19.5, "optB86b-vdW": -20.0}, "400 °C": {"r²SCAN": -6.7, "PBEsol": -5.9, "RPBE": -5.3, "optB86b-vdW": -5.5}, "800 °C": {"r²SCAN": 0.4, "PBEsol": 1.0, "RPBE": 1.3, "optB86b-vdW": 1.2}}}, "the lowest form, in r²SCAN": {"form": "The guest is on a site of Ti, 0.12 Å from its centre. Empty site: Ti (2.8 Å from the guest).", "guest's nearest atoms' distances, Å": {"Ti": [2.9, 2.9, 2.92, 2.92, 2.95, 2.99, 2.99, 3.0, 3.0, 3.02, 3.02]}, "guest's moment, μB": 0.0, "relaxation volume, Å³": 0.4, "atoms around the guest (x y z from it, Å)": "Ti -1.51 -0.89 2.31; Ti 0.01 1.75 2.31; Ti 2.92 0.06 -0.04; Ti 1.41 -2.56 -0.04; Ti 1.46 -0.85 -2.42; Ti -1.54 -2.56 -0.12; Ti 1.45 2.61 -0.12; Ti -1.53 -0.81 -2.45; Ti -0.06 1.73 -2.45; Ti -1.56 2.58 -0.10; Ti -3.02 0.05 -0.09"}, "the highest saddle, in r²SCAN": {"on a hop in which": "an atom of Ti moves 2.9 Å", "that atom's nearest atoms' distances, Å": {"Ti": [2.61, 2.64, 2.81, 2.83, 2.99, 3.12], "Bi": [3.12]}, "guest's nearest atoms' distances, Å": {"Ti": [2.88, 2.9, 2.94, 2.95, 2.95, 2.96, 3.01, 3.04, 3.06, 3.06, 3.12, 3.14]}, "guest's moment, μB": 0.01, "relaxation volume, Å³": -0.1, "atoms around the guest (x y z from it, Å)": "Ti -0.25 1.56 -2.41; Ti 1.27 -1.01 2.41; Ti 1.16 -1.12 -2.46; Ti -0.23 1.68 2.42; Ti 1.27 2.66 0.07; Ti 1.32 -2.65 -0.01; Ti -1.72 2.46 0.00; Ti -1.69 -0.90 2.36; Ti -1.61 -2.60 0.00; Ti -1.73 -0.93 -2.35; Ti 2.87 0.63 -1.03; Ti -3.13 -0.04 0.01"}, "path": {"about": "Energies here are r²SCAN's with the quicker settings, over form A, which is the lowest with the final ones. These hops can be repeated without end, and each round advances the guest by 2.54 Å along [1 -1 0] on average.", "forms": {"A": {"energy, eV": 0.0, "form": "The guest is on a site of Ti, 0.12 Å from its centre. Empty site: Ti (2.8 Å from the guest)."}, "B": {"energy, eV": 0.0, "form": "The guest is on a site of Ti, 0.17 Å from its centre. Empty site: Ti (2.8 Å from the guest)."}, "C": {"energy, eV": 0.34, "form": "The guest is on a site of Ti, 0.06 Å from its centre. Empty site: Ti (4.0 Å from the guest)."}}, "hops": [{"from": "B", "to": "C", "in which": "an atom of Ti moves 2.9 Å", "top, eV": 0.71}, {"from": "C", "to": "B", "in which": "an atom of Ti moves 2.9 Å", "top, eV": 0.71}, {"from": "B", "to": "B", "in which": "an atom of Ti moves 2.97 Å", "top, eV": 0.66}, {"from": "B", "to": "B", "in which": "the guest moves 2.6 Å", "top, eV": 0.45}]}, "run_times": ["r²SCAN relaxation of the perfect supercell, in our DFT code (96 atoms): 96 s on 16 vCPUs (AMD EPYC).", "r²SCAN single points at the full cutoff, on the fine mesh with a search for lower electronic states, and on the coarse mesh, in our DFT code, 2 runs (95 to 96 atoms): 514 to 851 s each on 16 vCPUs (AMD EPYC).", "single points in PBEsol, RPBE, optB86b-vdW, in our DFT code, 2 runs (95 to 96 atoms): 118 to 123 s each on 8 vCPUs (AMD EPYC).", "relaxations of a reference crystal or molecule in each functional, in our DFT code, 4 runs (2 to 6 atoms): 6 to 50 s each on 8 vCPUs (AMD EPYC, Intel Xeon 6975P-C).", "a search for forms and paths with the learned potential PET-OMat-S 1.0, which only proposes structures (95 atoms): 170 s on 8 vCPUs (Intel Xeon).", "a stretch of the search for the lowest path, which is many r²SCAN relaxations and elastic bands, in our DFT code (95 atoms): 224 s on one H100.", "r²SCAN single points at the full cutoff, on the fine mesh with a search for lower electronic states, and on the coarse mesh, in our DFT code, 8 runs (95 to 96 atoms): 37 to 112 s each on one H100.", "single points in PBEsol, RPBE, optB86b-vdW, in our DFT code, 2 runs (95 to 96 atoms): 11 to 125 s each on one H100.", "a search for single sites' forms with the learned potential PET-OMat-S 1.0, which only proposes structures, 2 runs (95 to 96 atoms): 48 to 112 s each on 4 vCPUs (AMD EPYC).", "r²SCAN relaxations of one site, in our DFT code, 2 runs (95 to 96 atoms): 163 to 255 s each on 8 vCPUs (AMD EPYC, Intel Xeon 6975P-C)."]}